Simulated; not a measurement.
{"series": "Guests making the same hops into vacancies of amorphous Ta₄N₅, in which only the guest changes", "guest": "Bi", "host": "amorphous Ta₄N₅", "what": "One Bi atom on a site of Ta, hopping into a vacancy of that site's element beside it. A real glass needn't diffuse by vacancies, which can close up, above all when it's warm.", "method": "Plane-wave PAW DFT in our DFT code, in neutral cells at the host's own lattice, with a Gaussian smearing of 0.1 eV and no vibrational terms. r²SCAN relaxed the atoms to about 0.025 eV/Å, and ran climbing-image elastic bands to 0.06, at the one k-point (¼, ¼, ¼) and without the program's default test that a top has only one unstable direction. Its energies are single points with a search for lower electronic states, on a shifted 2×2×2 mesh, with a smooth cutoff centred on 510 eV, and are extrapolated to no smearing. PBEsol and RPBE have the same structures, scaled to the host's volume in that functional, with no relaxation or search of their own, so a very low barrier can come out negative. They start from r²SCAN's state, or for a foreign guest from V to Ni afresh, with a moment on it.", "search": "The learned potential PET-MAD-S 1.6 tried 24 random vacancies, each with up to three of its nearest like atoms. 24 stayed open at both ends of a hop with a barrier, and each took its easiest such hop. r²SCAN ran 12 of them for the host's own atom, and these are among those that it confirmed. So they aren't a fair sample of all its sites, and probably favour that atom over a guest. A guest starts from that atom's band. The potential also relaxed three bowed paths for it, and r²SCAN ran the lowest that went another way, if that was about as low. Other neighbours' hops, and the vacancy's way back round the guest, weren't tried.", "definitions": "The substitution energy is that of exchanging a host atom for the guest, with both elements as reservoirs. It and the binding count from any lower state to which the host relaxed once its atom was put back (host_settled_by_eV). A vacancy's formation energy is against its own element too. The binding is positive where the guest makes the vacancy cheaper to form. The barrier is the path's top over its start. The activation over the host's own atom is the guest's barrier, less that atom's on the same hop and less the binding. An element's reference is its crystal, relaxed in each functional: rhombohedral Bi; body-centred cubic Ta. A rate is (kT/h) exp(−barrier/kT), with that prefactor assumed, for a guest that is already at the start. It ignores the hop back, and so is no rate of diffusion. Neighbours lie within 0.45 Å of the sum of the two covalent radii. Charges and volumes are Bader's, and are null where the program warned of unstable basins at or beside the guest, and for Be, whose charges proved erratic. Moments are Hirshfeld's, and in a host that is otherwise no magnet a small one on the cell alone may be an artefact. atoms_near lists those within 3.6 Å of the guest, by their x, y and z from it in Å. band is at the one k-point, and gives each image's distance of the guest from its start in Å, and its energy in eV. Of the other bands, an unfinished one was usually stopped as too high, so its top is no saddle, and one to no well ends under 0.05 eV below its top. band's_warnings are the program's own codes. estimated_change_at_a_relaxed_volume_eV comes from the pressures and the bulk modulus, and isn't included in any value.", "lab_check": "This sort of host hasn't been checked. In metallic glasses, changes between guests in the main method's mean activation over the host's own atom missed those in measured activation energies of diffusion by 105% of their size.", "known_errors": "Sites differ, and one guest's barriers in one host scatter by a median 60% of their mean. A missed path leaves a barrier too high. Twice as many bowed paths from another seed moved 48 barriers by a mean of 0.000 eV (0.0% of their mean size). Going from the one k-point to the mesh moved 1309 barriers of voids and vacancies by a mean of 0.05 eV (5% of their mean size), and a 3×3×3 mesh then moved 16 voids' barriers by a mean of 0.02 eV (1% of their mean size). VASP's r²SCAN, on the same structures, differed from 23 barriers by a mean of 0.005 eV (0.5% of their mean size). The test of a top's order left 13 voids' barriers unchanged, 12 of them in metallic glasses. Three more, in trial cells of nitrides, gave no comparison, as the repeat found a lower start. No larger cell was tried.", "the_host": {"cells": "3 periodic cells with no surface, chosen from four or five for a low energy and no strong Bragg peak, though so small a cell can be partly ordered or demixed. Learned potentials quenched them from the melt (NEP89, under 1 GPa, at about 600 K/ps), with springs to keep hot anions from pairing. The learned PET-MAD-S 1.6 annealed each briefly and kept whichever of 330 or more local disturbances, swaps of unlike atoms among them, lowered it, and r²SCAN relaxed it to about zero stress. Such a glass can still settle further, and a deposited film can be more porous, less pure or crystalline.", "atoms_in_a_cell": {"N": 65, "Ta": 52}, "in_r²SCAN_without_spin": {"density_g_cm3": 12.26, "one_cell's_rough_bulk_modulus_GPa": 240, "states_at_the_Fermi_level_per_eV_and_atom": 0.22, "mean_Bader_charges_e": {"N": -1.66, "Ta": 2.08}}}, "over_the_hops": {"on_Ta_sites": {"substitution_energy_eV": {"count": 4, "mean": {"r²SCAN": 4.36, "PBEsol": 4.24, "RPBE": 4.04}, "r²SCAN's_range": [3.27, 5.94], "r²SCAN's_standard_error": 0.66, "methods'_agreement_beyond_0.05_eV": {"on_each_member's_sign": {"agree": 4, "disagree": 0}, "on_each_pair's_order": {"agree": 5, "disagree": 0, "too_close_to_tell": 1}}}, "binding_to_the_vacancy_eV": {"count": 2, "mean": {"r²SCAN": -0.07, "PBEsol": -0.01, "RPBE": -0.07}, "r²SCAN's_range": [-1.15, 1.01], "r²SCAN's_standard_error": 1.08, "methods'_agreement_beyond_0.05_eV": {"on_each_member's_sign": {"agree": 2, "disagree": 0}, "on_each_pair's_order": {"agree": 1, "disagree": 0}}}, "barrier_eV": {"count": 2, "mean": {"r²SCAN": 1.31, "PBEsol": 1.38, "RPBE": 1.19}, "r²SCAN's_range": [0.35, 2.26], "r²SCAN's_standard_error": 0.95, "methods'_agreement_beyond_0.05_eV": {"on_each_member's_sign": {"agree": 2, "disagree": 0}, "on_each_pair's_order": {"agree": 1, "disagree": 0}}}, "activation_over_the_host's_own_atom_eV": {"count": 2, "mean": {"r²SCAN": 0.02, "PBEsol": -0.06, "RPBE": -0.04}, "r²SCAN's_range": [-2.0, 2.03], "r²SCAN's_standard_error": 2.01, "methods'_agreement_beyond_0.05_eV": {"on_each_member's_sign": {"agree": 2, "disagree": 0}, "on_each_pair's_order": {"agree": 1, "disagree": 0}}}}}, "hops": [{"hop": 1, "cell": 1, "between_sites_of": "Ta", "barrier_eV": {"r²SCAN": 0.35, "PBEsol": 0.36, "RPBE": 0.38}, "end_over_start_eV": {"r²SCAN": -0.03, "PBEsol": 0.03, "RPBE": 0.07}, "substitution_energy_eV": {"r²SCAN": 5.94, "PBEsol": 5.79, "RPBE": 5.45}, "binding_to_the_vacancy_eV": {"r²SCAN": 1.01, "PBEsol": 1.09, "RPBE": 0.9}, "activation_over_the_host's_own_atom_eV": {"r²SCAN": -2.0, "PBEsol": -2.22, "RPBE": -1.86}, "barrier_of_the_host's_own_atom_eV": {"r²SCAN": 1.34, "PBEsol": 1.49, "RPBE": 1.34}, "vacancy's_formation_energy_with_no_guest_eV": {"PBEsol": 1.95, "RPBE": 0.97}, "log10_of_the_hop's_rate_per_s": {"100 °C": {"r²SCAN": 8.1, "PBEsol": 8.0, "RPBE": 7.8, "spread": 0.3}, "400 °C": {"r²SCAN": 10.5, "PBEsol": 10.4, "RPBE": 10.3, "spread": 0.2}}, "in_r²SCAN": {"with_no_vacancy": {"distance_from_the_site_Å": 0.1, "neighbours": {"N": {"count": 6, "shortest_Å": 2.29, "mean_Å": 2.4}, "Ta": {"count": 8, "shortest_Å": 3.01, "mean_Å": 3.25}}, "charge_e": 1.45, "volume_Å³": 16.9, "moment_μB": 0.0}, "at_the_start": {"neighbours": {"N": {"count": 5, "shortest_Å": 2.16, "mean_Å": 2.36}, "Ta": {"count": 7, "shortest_Å": 3.09, "mean_Å": 3.39}}, "charge_e": 1.72, "volume_Å³": 17.0, "moment_μB": 0.0}, "at_the_top": {"neighbours": {"N": {"count": 5, "shortest_Å": 2.12, "mean_Å": 2.35}, "Ta": {"count": 6, "shortest_Å": 3.23, "mean_Å": 3.4}}, "charge_e": 1.73, "volume_Å³": 17.6, "moment_μB": 0.0, "atoms_near": "N -0.59 1.73 -1.08; N 0.62 -1.44 1.71; N 1.12 1.47 1.44; N -0.14 -2.23 -0.99; N -1.98 -0.06 1.58; N 2.45 1.42 -1.25; Ta -1.15 -1.48 2.63; Ta 1.39 -2.90 0.27; N 2.73 -1.53 -1.01; N 0.62 -0.37 -3.26; Ta 1.68 0.09 2.89; N -2.92 -1.83 -0.08; Ta 0.88 2.94 -1.68; N -1.64 2.80 1.35; Ta -0.94 1.23 -3.16; N -2.32 -0.43 -2.62; Ta -1.60 1.50 2.83"}, "moving_most_across_the_top": "the guest", "at_the_end": {"neighbours": {"N": {"count": 4, "shortest_Å": 2.13, "mean_Å": 2.36}, "Ta": {"count": 8, "shortest_Å": 3.13, "mean_Å": 3.41}}, "charge_e": 1.67, "volume_Å³": 17.4, "moment_μB": 0.0}, "jump_Å": 1.49, "neighbours_left_behind": 6, "other_atoms_that_moved_over_1_Å": ["N 1.1"], "band": [[0.0, 0.0], [0.2, 0.14], [0.7, 0.33], [1.0, 0.3], [1.3, 0.16], [1.4, 0.07], [1.5, 0.03], [1.5, -0.07]], "moved_with_spin": false, "rise_in_the_cell's_pressure_from_start_to_top_GPa": -0.08, "estimated_change_at_a_relaxed_volume_eV": {"barrier": 0.0}}}, {"hop": 2, "cell": 1, "between_sites_of": "Ta", "no_barrier": "The guest hardly rests at its start, as its path rises by under 0.05 eV, on the band or in the single points.", "no_binding": "The pair falls from its start with hardly any barrier, so that is no resting place.", "substitution_energy_eV": {"r²SCAN": 3.28, "PBEsol": 3.33, "RPBE": 3.13}, "barrier_of_the_host's_own_atom_eV": {"r²SCAN": 0.24, "PBEsol": 0.23, "RPBE": 0.36}, "vacancy's_formation_energy_with_no_guest_eV": {"r²SCAN": 3.36, "PBEsol": 3.97, "RPBE": 2.84}, "host_settled_by_eV": {"r²SCAN": 0.03}, "in_r²SCAN": {"with_no_vacancy": {"distance_from_the_site_Å": 0.4, "neighbours": {"N": {"count": 2, "shortest_Å": 2.31, "mean_Å": 2.36}, "Ta": {"count": 7, "shortest_Å": 2.81, "mean_Å": 3.22}}, "charge_e": 0.38, "volume_Å³": 23.1, "moment_μB": 0.0}, "at_the_start": {"neighbours": {"N": {"count": 3, "shortest_Å": 2.16, "mean_Å": 2.36}, "Ta": {"count": 7, "shortest_Å": 2.91, "mean_Å": 3.25}}, "charge_e": 0.85, "volume_Å³": 21.6, "moment_μB": 0.0}}}, {"hop": 3, "cell": 3, "between_sites_of": "Ta", "no_barrier": "From both sites the guest relaxed to within 1 Å of one place, so it makes no hop between them.", "no_binding": "The guest's places with and without the vacancy are 1.2 Å apart, so the difference between two sites might count as binding.", "doubts": ["Some of these results are doubtful; see the notes after them."], "substitution_energy_eV": {"r²SCAN": 4.97, "PBEsol": 4.84, "RPBE": 4.6}, "barrier_of_the_host's_own_atom_eV": {"r²SCAN": 0.69, "PBEsol": 0.67, "RPBE": 0.8}, "vacancy's_formation_energy_with_no_guest_eV": {"r²SCAN": 1.88, "PBEsol": 2.37, "RPBE": 1.44}, "in_r²SCAN": {"with_no_vacancy": {"distance_from_the_site_Å": 0.2, "neighbours": {"N": {"count": 4, "shortest_Å": 2.2, "mean_Å": 2.41}, "Ta": {"count": 7, "shortest_Å": 2.75, "mean_Å": 3.16}}, "charge_e": 0.84, "volume_Å³": 20.6, "moment_μB": 0.0}, "at_the_start": {"neighbours": {"N": {"count": 4, "shortest_Å": 2.17, "mean_Å": 2.31}, "Ta": {"count": 6, "shortest_Å": 2.92, "mean_Å": 3.23}}, "charge_e": 1.64, "volume_Å³": 17.9, "moment_μB": 0.0, "atoms_near": "N -0.99 1.31 1.42; N 0.38 -1.03 1.89; N 1.55 1.68 0.39; N 0.95 0.98 -2.15; N 2.25 -1.27 -0.78; N -1.82 -2.12 0.23; Ta 1.17 -1.03 -2.48; N -2.06 1.62 -1.44; Ta -0.44 0.22 3.13; Ta -0.60 -2.68 1.70; Ta 1.20 2.84 -1.18; Ta 0.32 2.82 1.77; Ta -0.85 1.25 -3.08; N 0.64 -2.94 -1.77"}}, "notes_on_the_results": {"doubts": ["At the start, a host atom lies over 1 Å from its place in the hop of the host's own atom."]}}, {"hop": 4, "cell": 3, "between_sites_of": "Ta", "left_the_site": "With no vacancy beside it, the guest slid 1.6 Å off the site.", "doubts": ["At the start, the guest lies over 1 Å from its place in the hop of the host's own atom.", "Some of these results are doubtful; see the notes after them."], "barrier_eV": {"r²SCAN": 2.26, "PBEsol": 2.39, "RPBE": 2.01}, "end_over_start_eV": {"r²SCAN": -1.42, "PBEsol": -1.1, "RPBE": -1.24}, "substitution_energy_eV": {"r²SCAN": 3.27, "PBEsol": 3.01, "RPBE": 2.98}, "binding_to_the_vacancy_eV": {"r²SCAN": -1.15, "PBEsol": -1.11, "RPBE": -1.04}, "activation_over_the_host's_own_atom_eV": {"r²SCAN": 2.03, "PBEsol": 2.11, "RPBE": 1.77}, "barrier_of_the_host's_own_atom_eV": {"r²SCAN": 1.38, "PBEsol": 1.4, "RPBE": 1.28}, "vacancy's_formation_energy_with_no_guest_eV": {"r²SCAN": 1.38, "PBEsol": 1.85, "RPBE": 1.02}, "log10_of_the_hop's_rate_per_s": {"100 °C": {"r²SCAN": -17.7, "PBEsol": -19.4, "RPBE": -14.3, "spread": 5.1}, "400 °C": {"r²SCAN": -3.8, "PBEsol": -4.7, "RPBE": -1.9, "spread": 2.8}}, "in_r²SCAN": {"with_no_vacancy": {"distance_from_the_site_Å": 1.6, "neighbours": {"N": {"count": 2, "shortest_Å": 2.43, "mean_Å": 2.44}, "Ta": {"count": 4, "shortest_Å": 2.68, "mean_Å": 3.13}}, "charge_e": 0.53, "volume_Å³": 24.8, "moment_μB": 0.0}, "at_the_start": {"neighbours": {"N": {"count": 2, "shortest_Å": 2.35, "mean_Å": 2.39}, "Ta": {"count": 5, "shortest_Å": 2.71, "mean_Å": 3.19}}, "charge_e": 0.56, "volume_Å³": 24.3, "moment_μB": 0.0, "atoms_near": "N 2.12 0.99 -0.20; N -1.66 -1.42 1.06; Ta -1.69 0.51 2.05; Ta -0.44 -1.50 -2.21; N 1.61 -1.39 -1.83; N 0.08 -0.24 2.94; N 2.54 -1.01 1.33; N -0.76 2.33 1.94; N -0.94 0.28 -2.99; Ta -0.67 -3.21 0.79; Ta 3.33 -0.85 -0.76"}, "at_the_top": {"neighbours": {"N": {"count": 4, "shortest_Å": 2.12, "mean_Å": 2.3}, "Ta": {"count": 7, "shortest_Å": 2.88, "mean_Å": 3.22}}, "charge_e": 1.42, "volume_Å³": 18.4, "moment_μB": 0.0}, "moving_most_across_the_top": "the guest", "at_the_end": {"neighbours": {"N": {"count": 1, "shortest_Å": 2.34, "mean_Å": 2.34}, "Ta": {"count": 7, "shortest_Å": 2.73, "mean_Å": 3.15}}, "charge_e": 0.17, "volume_Å³": 23.9, "moment_μB": 0.0}, "jump_Å": 5.03, "neighbours_left_behind": 6, "other_atoms_that_moved_over_1_Å": ["N 1.5"], "band": [[0.0, 0.0], [0.6, 0.15], [0.9, 0.2], [1.1, 0.39], [1.3, 0.57], [2.0, 1.45], [2.8, 2.27], [3.7, 0.88], [4.4, -0.13], [5.0, -1.11], [5.0, -1.43]], "other_bands'_tops_eV": ["2.27"], "moved_with_spin": false, "rise_in_the_cell's_pressure_from_start_to_top_GPa": 1.67, "estimated_change_at_a_relaxed_volume_eV": {"barrier": -0.16}}, "notes_on_the_results": {"doubts": ["At the end, the guest lies over 1 Å from its place in the hop of the host's own atom."]}}], "run_times": ["r²SCAN relaxations and elastic bands in our DFT code, for a hop into a vacancy, 4 runs (116 atoms): 47 to 61 s each on one H200.", "searches for lower electronic states, and single points in r²SCAN, PBEsol and RPBE, in our DFT code, 5 runs (116 to 117 atoms): 42 to 170 s each on one H200.", "a search for paths on the learned potential PET-MAD-S 1.6, 4 runs (116 atoms): 498 to 660 s each on 4 vCPUs (AMD EPYC, Intel Xeon).", "r²SCAN relaxations and elastic bands in our DFT code, for a hop into a vacancy, 4 runs (116 atoms): 33 to 98 s each on one H100.", "searches for lower electronic states, and single points in r²SCAN, PBEsol and RPBE, in our DFT code, 11 runs (116 to 117 atoms): 41 to 129 s each on one H100.", "r²SCAN relaxations in our DFT code, of a guest on the host's site, 4 runs (117 atoms): 268 to 1,343 s each on 8 vCPUs (AMD EPYC, Intel Xeon).", "r²SCAN relaxation of an element's crystal in our DFT code, 2 runs (1 to 2 atoms): 11 to 18 s each on 8 vCPUs (AMD EPYC).", "PBEsol relaxation of an element's crystal in our DFT code, 2 runs (1 to 2 atoms): 8 to 12 s each on 8 vCPUs (AMD EPYC).", "RPBE relaxation of an element's crystal in our DFT code, 2 runs (1 to 2 atoms): 9 to 13 s each on 8 vCPUs (AMD EPYC)."]}